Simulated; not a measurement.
{"formula": "BaAu2Sn4", "space_group": "P4_2/mnm", "property": "Bader charges", "method": {"name": "r²SCAN, with Bader's analysis of the density", "program": "our DFT code", "known_error": "In our tests on over 100 crystals, our DFT code's and VASP's mean charges of an element differed by 0.01 e in the median, and by about 0.3 e at most, in perchlorates, where our DFT code's match a calculation with all the electrons."}, "notes": ["A Bader charge is not an oxidation state: in a salt it's usually smaller, and in an alloy it also counts how the atoms share the space.", "Our own script averages the atoms' charges, and gives any maximum of the density on a bond between two like atoms of a non-metal or metalloid to those atoms.", "Electrons between the atoms, as in an electride, count as an atom's unless the density has a maximum there.", "The values leave out spin–orbit coupling.", "The remaining notes are on the crystal's structure and ground state.", "r²SCAN puts grey tin, the reference for Sn, about 0.1 eV per atom too far below white tin, the metal (against the real difference in Mehl et al., arXiv:2010.07168). So a metal's formation energy can be about 0.1 eV too high for each Sn atom, as our fit to measured intermetallics also finds, with a wide scatter. That changes its energy above the hull only where elemental Sn is a competing phase."], "values": {"mean_charges_e": {"Ba": 1.33, "Au": -1.0, "Sn": 0.17}, "mean_basin_volumes_Å3": {"Ba": 27.4, "Au": 27.8, "Sn": 25.7}}, "structure": {"cell": {"a": 8.966, "c": 4.617}, "sites": [["Ba", "2a", 0, 0, 0], ["Au", "4f", 0.2856, 0.2856, 0], ["Sn", "8i", 0.1716, 0.5806, 0]], "relaxed_in": "r²SCAN", "starting_structure": "a calculated one from the Alexandria database"}, "ground_state": {"method": "r²SCAN", "program": "our DFT code", "energy_above_hull_meV_per_atom": 116, "magnetic_order": "none"}, "run_times": {"this_property": ["Our DFT code, r²SCAN single point with Bader charges (14 atoms, 224 k-points): 55 s on 4 vCPUs (Intel Xeon)."]}}